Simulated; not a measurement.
{"formula": "CsAl(NH2)4", "space_group": "P4/n", "property": "dielectric response", "method": {"name": "r²SCAN perturbation theory for the field, and r²SCAN+rVV10 finite displacements for the vibrations, at 0 K", "program": "dft"}, "notes": ["Harmonic stretches of bonds to H lie several per cent above the real ones.", "Any group that turns in the real crystal, and would add to the static permittivity, is held here in one orientation.", "The indices and the reflectance, at normal incidence, hold well below the gap and above the vibrations, and the polarisability is by Clausius and Mossotti's relation. A single permittivity is a mean over directions, and the single index and the reflectance follow from the mean electronic permittivity. The principal indices are listed lowest first, and the birefringence is their spread.", "Tensors have x along a and y in the plane of a and b, and a Born tensor is that of the atom at its site's listed position, with a row for each direction of the field. An element's sites are numbered in the structure's order.", "The listed frequencies are harmonic, at Γ and transverse, with each degenerate set given once. Stability away from Γ wasn't calculated.", "The remaining notes are on the crystal's structure and ground state.", "The gap in r²SCAN+rVV10 is typically 20 to 30% too narrow, by our tests."], "values": {"static_permittivity": 8.75, "electronic_permittivity": 2.81, "ionic_permittivity": 5.94, "refractive_index": 1.68, "principal_refractive_indices": [1.652, 1.688, 1.688], "birefringence": 0.036, "reflectance_below_the_gap": 0.064, "electronic_polarisability_Å3_per_formula_unit": 12.8, "static_permittivity_tensor": [[10.5, 0, 0], [0, 10.5, 0], [0, 0, 5.28]], "electronic_permittivity_tensor": [[2.85, 0, 0], [0, 2.85, 0], [0, 0, 2.73]], "born_charges_e": [{"site": "Cs", "mean": 1.3, "tensor": [[1.34, 0.01, 0], [-0.01, 1.34, 0], [0, 0, 1.23]]}, {"site": "Al", "mean": 2.35, "tensor": [[2.18, 0.02, 0], [-0.02, 2.18, 0], [0, 0, 2.69]]}, {"site": "N", "mean": -1.42, "tensor": [[-1.46, 0.07, 0.04], [0.09, -1.43, 0.19], [0.05, 0.16, -1.37]]}, {"site": "H1", "mean": 0.28, "tensor": [[0.3, -0.01, 0.06], [0, 0.33, -0.02], [0, -0.04, 0.21]]}, {"site": "H2", "mean": 0.23, "tensor": [[0.22, 0, 0.13], [-0.02, 0.28, 0.01], [0.14, 0.02, 0.18]]}], "infrared_active_frequencies_cm-1": [77, 90, 123, 189, 280, 303, 450, 508, 573, 625, 650, 718, 722, 813, 1561, 1566, 3462, 3467, 3554, 3556], "permittivity_that_each_adds": [0.4, 2.45, 1.76, 0.19, 0.34, 0.02, 0.28, 0.12, 0.08, 0.01, 0.09, 0.02, 0.09, 0.07, 0.01, 0.0, 0.0, 0.0, 0.01, 0.0], "other_optical_frequencies_cm-1": [50, 50, 87, 108, 113, 116, 135, 181, 227, 260, 279, 298, 404, 429, 462, 494, 536, 566, 578, 593, 601, 636, 679, 705, 731, 740, 744, 754, 1578, 1582, 1583, 1614, 3457, 3463, 3466, 3474, 3553, 3553, 3557, 3560], "highest_polar_longitudinal_frequency_cm-1": 3559}, "structure": {"origin_choice": 2, "cell": {"a": 7.392, "c": 5.208}, "sites": [["Cs", "2c", 0.25, 0.25, 0.2486], ["Al", "2a", 0.25, 0.75, 0], ["N", "8g", 0.0763, 0.6696, 0.2284], ["H", "8g", 0.0341, 0.4101, 0.7958], ["H", "8g", 0.0702, 0.7279, 0.4043]], "relaxed_in": "r²SCAN+rVV10", "starting_structure": "a calculated one from the Materials Project"}, "ground_state": {"method": "r²SCAN+rVV10", "program": "dft", "energy_above_hull_meV_per_atom": 0, "magnetic_order": "none"}, "notes_on_the_results": {"notes": ["Of the 5.94 that the ions add to the mean permittivity, 2.45 comes from the vibration at 90 cm⁻¹ (kinetic energy 43% N, 39% Cs and 14% Al) and 1.76 from that at 123 cm⁻¹ (90% N). The lowest vibration that adds 0.1 or more is at 77 cm⁻¹ (40% Cs, 36% N and 18% Al), and adds 0.40. The polar vibrations' mean frequency, weighted by what each adds and taken over inverse squares, is 109 cm⁻¹.", "The lowest optical vibration's kinetic energy is 89% Cs, and the highest one's 92% H.", "The structure's symmetry forbids piezoelectricity."], "on_the_method": {"known_error": "In our tests against measurements, in r²SCAN, electronic permittivities of main-group and closed-shell compounds were typically 4% too high (65 crystals), and static ones under 20 were 4% off (85, mostly measured at room temperature), but no tested crystal was molecular or hydrogen-bonded."}}, "run_times": {"this_property": ["r²SCAN+rVV10 finite-difference Γ-point phonons with their ground state (28 atoms, 45 k-points): 64 s on 16 vCPUs (AMD EPYC).", "r²SCAN DFPT permittivity and Born charges with their ground state (28 atoms, 45 k-points, further k-points of its own for the field's response): 12 s on 16 vCPUs (AMD EPYC).", "Together these used 20 vCPU-minutes."]}}